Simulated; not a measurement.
{"formula": "BiSb3Te6", "space_group": "Cm", "property": "point defect", "of": {"defect": "Te vacancy", "site": ["Te", "2a", 0.7718, 0, 0.5937]}, "method": {"name": "HSE06 supercell at one k-point, with the atoms held where r²SCAN+rVV10 left them after a search in PBEsol, and corrected for its size", "program": "VASP 6.6.1, with our DFT code for the band gap and the permittivities, and pydefect 0.10.1 for the correction", "known_error": "Seven anion vacancies' levels were 0.5 eV from measured ones on average."}, "notes": ["The remaining notes are on the crystal's structure and ground state.", "The ground state's two gaps alone don't show whether spin–orbit coupling has inverted the bands.", "Without spin–orbit coupling, the gap in r²SCAN+rVV10 of a compound of Pb, Bi or Po can be far wider than the real one, as it is in PbTe and Bi₂Te₃.", "With spin–orbit coupling a gap in r²SCAN+rVV10 is usually too narrow, unless the bands are inverted, so it needn't be nearer the real one than the gap without."], "caution": "Some of these results are doubtful; see the notes after them.", "values": {"host_band_gap_eV": 0.52}, "structure": {"cell": {"a": 20.88, "b": 4.313, "c": 7.473, "beta": 96.87}, "sites": [["Bi", "2a", 0, 0, 0], ["Sb", "2a", 0.1931, 0, 0.3981], ["Sb", "2a", 0.4961, 0, 0.5022], ["Sb", "2a", 0.6881, 0, 0.8981], ["Te", "2a", 0.095, 0, 0.6962], ["Te", "2a", 0.2715, 0, 0.0896], ["Te", "2a", 0.4147, 0, 0.7988], ["Te", "2a", 0.5965, 0, 0.2028], ["Te", "2a", 0.7718, 0, 0.5937], ["Te", "2a", 0.9153, 0, 0.3132]], "relaxed_in": "r²SCAN+rVV10", "starting_structure": "a calculated one from the Alexandria database"}, "ground_state": {"method": "r²SCAN+rVV10", "program": "our DFT code", "energy_above_hull_meV_per_atom": 0, "magnetic_order": "none"}, "notes_on_the_results": {"notes": ["Charges from +2 to 0 were calculated, in a supercell of 50 atoms whose images lie 11.4 Å apart. There, at one mean-value k-point, away from Γ, VASP relaxed nine defect structures with PBEsol, and then, with r²SCAN+rVV10, the best at each charge that the defect held. A relaxation stops, often at its first step in the second functional, once it is predicted to gain under 4 meV more in the first or 8 meV in the second, and that gain is counted. One that runs out of steps may have up to 50 meV left. The size correction (after Kumagai and Oba) uses a static permittivity of 24 to 196 by axis, from our DFT code's perturbation theory with r²SCAN. That functional gives this crystal a direct gap of only 0.38 eV, so the permittivity is a rough one, from a coarse k-mesh that avoids the points of high symmetry. Of three sites it is on the one that is lowest at a charge of +2, by 0.06 and 0.20 eV in PBEsol. Its other charges were started only there, and on another site its levels may differ. Of the six sites that Te has, only three were calculated.", "VASP then ran HSE06 on three of the defect's structures and on the perfect cell, with the atoms held. Those are the states that were stable in r²SCAN or might become so, and the hybrid hasn't tested any other charge. The valence-band top is the perfect cell's highest level, moved by r²SCAN's step from its k-point to the true top, and the gap of 0.5 eV is HSE06's by our DFT code. These values leave out spin–orbit coupling, which narrows the ground state's gap by 0.29 eV.", "As the Fermi level rises through the gap, the defect's charge seems to go from +2 to 0. (+2/0) isn't settled: at a charge of +1, not every starting structure settled in the search for a distortion that traps its electron. Whatever that state's energy, the charges +2 and 0 cross 0.50 eV above the valence-band top and 0.01 eV below the conduction-band bottom. The charge of 0 may not be stable at all, since the state at a charge of +1 may lie lower. No negative state was found to be stable in the gap.", "Counting from the valence-band top, the study from r²SCAN+rVV10's energies, in the same gap, has (+2/0) at 0.32 eV.", "At a charge of +2, its 3 nearest Sb (at first 2.99 to 3.03 Å away) move about 0.25 Å outwards. At a charge of 0, its 3 nearest Sb (at first 2.99 to 3.03 Å away) move by up to 0.1 Å outwards and 0.3 Å inwards.", "No run was made at a negative charge, since the search stops where PBEsol shows no level of the defect's own for more electrons, so such a state isn't ruled out. Not every starting structure settled in the search for a distortion that traps an electron at a charge of +2, so a lower state at a charge of +1 may have been missed.", "These further numbers aren't settled. By HSE06's own states, at +2, +1 and 0, (+2/+1) lies 0.06 eV inside the conduction band.", "The study in r²SCAN has these doubts, which the hybrid hasn't tested. A separate search, for the crystal's doping limits, found this defect lower, with a formation energy at the valence-band top of 2.02 eV at a charge of −1, 2.41 eV at −2 and 2.03 eV at −3, though perhaps on another site. So a stable charge or a level may be missing or wrong here."]}, "run_times": {"this_property": ["Our DFT code, r²SCAN single point, 2 runs (10 atoms): 8 s (36 k-points) and 26 s (135 k-points) on 4 vCPUs (AMD EPYC).", "Our DFT code, r²SCAN single point with band energies (10 atoms, 80 k-points, bands at 130 k-points): 25 s on 16 vCPUs (AMD EPYC).", "Our DFT code, r²SCAN single point with band energies, 3 runs (10 atoms): from 19 s (64 k-points, bands at 4 k-points) to 23 s (80 k-points, bands at 5 k-points) on 4 vCPUs (AMD EPYC), summing to 63 s.", "Our DFT code, HSE06 single point with band energies (10 atoms, 64 k-points, bands at 6 k-points): 6.8 min on 16 vCPUs (AMD EPYC).", "Our DFT code, r²SCAN DFPT permittivity and Born charges with their ground state (10 atoms, 25 k-points): 2.1 min on 16 vCPUs (AMD EPYC).", "Our DFT code, r²SCAN DFPT Γ-point phonons with their ground state (10 atoms, 25 k-points): 9.8 min on 16 vCPUs (AMD EPYC).", "pydefect, finite-size charge corrections, 10 runs: 2 to 3 s each on 4 vCPUs, summing to 24 s.", "Its runs, timed or not, include those on the perfect crystal, and the semilocal search for the defect's structures."]}}